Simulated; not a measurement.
{"formula": "La3PdSn3Ge2", "space_group": "P-62m", "property": "orbital make-up of the electronic states", "method": {"name": "r²SCAN, with Löwdin's projections of the states", "program": "our DFT code", "known_error": "In our tests on 61 crystals, our DFT code and VASP agreed within 0.05 eV on a centre and 1 point on a share nine times in ten, but another choice of orbitals often changes a share by 10 to 60% of itself, and typically moves a centre by 0.1 eV, or by 0.3 for an early metal's d and 0.7 for a metal's p."}, "notes": ["Our DFT code projects the states on free atoms' orbitals, made orthogonal by Löwdin's method, and our own script averages over energy, so counts and shares are approximate.", "A shell's centre is the mean energy of the middle 80% of its filled states, over all its element's atoms, and its marks are the means around their 10% and 90% points. Its count includes its share of the bonds, so a formally empty shell has one too.", "Energies are from the Fermi level, and states are counted down to −12 eV, or −17 for La 5d, Sn 5s, Sn 5p, Ge 4s and Ge 4p. A shell may have gaps between its marks, so its centre is a mean and needn't be a level. Weight in a distant band can pull a mark far out, and the centre too.", "Densities of states are of both spins, and are converged to about 5%, except beside narrow peaks and in dips. Those at the Fermi level are averaged over about 0.1 eV, so beside a steep edge they take in its tail.", "The rest of the states lies in shells that aren't named, such as most elements' outer s, or in no orbital, as between the atoms. Most metals' empty p shells aren't projected on, so their neighbours' counts and shares take in part of that weight.", "The d shell of La is wide enough to take in part of the neighbours' states, so its weight in the filled states and at the Fermi level can be too high.", "The f shell of La is empty in the free atom, so its count is mixed in from other states, and its weight in the filled states and at the Fermi level depends much on the projection.", "These states are calculated without spin–orbit coupling, which would split Sn 5p."], "structure": {"cell": {"a": 7.723, "c": 4.456}, "sites": [["La", "3f", 0.401, 0, 0], ["Pd", "1a", 0, 0, 0], ["Sn", "3g", 0.7599, 0, 0.5], ["Ge", "2d", "1/3", "2/3", 0.5]], "relaxed_in": "r²SCAN", "starting_structure": "a calculated one from the Alexandria database"}, "values": {"filled_shells": {"La 5d": {"electrons_per_atom": 2.1, "centre_eV": -2.49, "lower_mark_eV": -7.7, "upper_mark_eV": -0.3}, "La 4f": {"electrons_per_atom": 0.2, "centre_eV": -1.76, "lower_mark_eV": -5.0, "upper_mark_eV": -0.2}, "Pd 4d": {"electrons_per_atom": 9.3, "centre_eV": -3.49, "lower_mark_eV": -4.4, "upper_mark_eV": -2.0}, "Sn 5s": {"electrons_per_atom": 1.4, "centre_eV": -7.34, "lower_mark_eV": -9.7, "upper_mark_eV": -2.0}, "Sn 5p": {"electrons_per_atom": 2.5, "centre_eV": -2.98, "lower_mark_eV": -6.8, "upper_mark_eV": -0.8}, "Ge 4s": {"electrons_per_atom": 1.4, "centre_eV": -8.33, "lower_mark_eV": -9.7, "upper_mark_eV": -4.1}, "Ge 4p": {"electrons_per_atom": 2.7, "centre_eV": -2.45, "lower_mark_eV": -5.4, "upper_mark_eV": -0.9}}, "states_at_the_fermi_level_per_eV_per_atom": 0.48, "mean_states_per_eV_per_atom_in_ranges_from_the_fermi_level": {"−1.5 to 0 eV": 0.45, "−0.3 to 0 eV": 0.52, "0 to 0.3 eV": 0.65, "0 to 1.5 eV": 0.75}, "shares_at_the_fermi_level_percent": {"La 5d": 40, "Sn 5p": 23, "Ge 4p": 14, "La 4f": 6, "Pd 4d": 6, "Sn 5s": 5, "Ge 4s": 2, "the rest": 4}, "states_at_the_fermi_level_per_eV_per_atom_of_its_element": {"La 5d": 0.58, "La 4f": 0.085, "Pd 4d": 0.25, "Sn 5s": 0.076, "Sn 5p": 0.32, "Ge 4s": 0.05, "Ge 4p": 0.3}}, "ground_state": {"method": "r²SCAN", "program": "our DFT code", "energy_above_hull_meV_per_atom": 82, "magnetic_order": "none"}, "notes_on_the_results": {"notes": ["Within 1.5 eV of the Fermi level the density of states, per eV and atom and averaged over about 0.1 eV, is highest (1.26) at the upper end of that range. Within 1.5 eV of the Fermi level it is lowest (0.26) at −1.10 eV."]}, "run_times": {"this_property": ["Our DFT code, r²SCAN single point with density of states (9 atoms, 288 k-points, 1,500-point k-mesh for the density of states): 27 s on 16 vCPUs (AMD EPYC)."]}}